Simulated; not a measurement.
{"material": "amorphous SiO₂/largely crystalline HfO₂ with an oxide layer of 50% P and 50% U", "family": "dipole layers between amorphous silica and largely crystalline hafnia", "design": {"dopant": "U", "codopant": "P", "share": 50}, "added_cations_1e14_per_cm2": {"P": 3.63, "U": 3.63}, "method": "Learned potentials made this structure. NEP89 quenched the two films, and PET-MAD relaxed them, and then, with every mass set to 25 u, melted the middle of the stack at 5000 K, held it at 3200 K for 4.5 ps, cooled it to 1400 K in 9 ps and then to 100 K, and relaxed it. r²SCAN at 500 eV (PAW, Γ point, dipole correction) then relaxed it for up to 12 steps, towards 0.12 eV/Å. Atoms tagged 0 stayed where the potentials put them, and those tagged 2 moved as one body. The undoped stacks' and crystalline oxides' values were calculated beforehand in the DFT code, with the same PAW files. A threshold shift is the vacuum step of a blank, which is the same stack with a layer of HfO₂, less this stack's. In trials with P alone, no chain of bonds joined the silica to the hafnia in 3 of 16 cells. The shift of such a cell is that of two separate faces with the oxide between them, and not of a bonded gate stack.", "check_against_measurements": "This method missed its check: for six elements, differences between mean shifts were 0.32 V off, where 0.25 was allowed and predicting no change gives 0.44. That supports a large change's direction, and not its size. The other quantities are unchecked. No measured shift was compared for P. No measured shift was compared for U.", "limits": "There is no silicon channel, gate metal or fixed charge, and the layer was put at the interface by hand. The potentials have no explicit long-range electrostatics. PET-MAD's energies favour large dipoles more than r²SCAN's do, so it probably exaggerates differences between layers. The slab's free faces can set its gap. The melt's height is fixed by an assumed volume for each oxide, which the added thickness mostly repeats.", "note": "This is one small glass. Its step scatters from glass to glass by 0.6 to 1.2 V, depending on the layer, so only the mean of many is a prediction. A state's shares are as the DFT code divides it among the atoms, and another division would give other shares.", "zero_of_the_shifts": "The blank only adds HfO₂ to HfO₂, which should shift nothing, yet its vacuum step lies 0.26 ± 0.05 V from that of the stack with no layer, for an unknown cause. So the zero of these shifts is unsure by about that much, and those from the blank were mostly more negative than the measured ones.", "threshold_shift_of_all_cells_V": {"mean": -0.467, "standard_error": 0.073, "cells": 119, "mean_from_the_stack_with_no_layer": -0.19}, "r2SCAN": {"vacuum_step_hafnia_less_silica_eV": -1.978, "slab_gap_eV": 2.034, "highest_filled_state_shares": {"O": 0.73, "Si": 0.0, "Hf": 0.0, "U": 0.27, "P": 0.0}, "lowest_empty_state_shares": {"O": 0.1, "Si": 0.0, "Hf": 0.0, "U": 0.89, "P": 0.0}, "threshold_shift_V": 0.317, "largest_force_left_eV_per_angstrom": 0.263, "dopants": {"P": {"effective_coordination_number": 3.84, "oxygen_bond_angstrom": 1.534, "share_of_its_oxygens_on_Si": 0.0, "share_of_its_oxygens_on_Hf": 0.43}, "U": {"effective_coordination_number": 3.66, "oxygen_bond_angstrom": 1.932, "share_of_its_oxygens_on_Si": 0.0, "share_of_its_oxygens_on_Hf": 0.2}}, "Si_O_Si_bridges": 48, "oxygens_on_one_Si": 0, "O_O_bonds": 0}, "structure_from_the_learned_potentials": {"cell_angstrom": [10.5, 10.5, 31.0], "elements": "O O O O O O Si O O O O Si O Si O O O O O O Si Si O O O Si O O Si Si O O Si O O O Si Si O O O Si O Si O Si O O O O O Si Si Si O O Si Si O Si O Si O Si O O O Si O O O Si O Hf Hf O O Hf O Hf Hf O O Hf O O Hf O O O O O Hf Hf Hf O O O O O O Hf O Hf O O O Hf O Hf O Hf Hf Hf O O Hf O O O O O O Hf O O O O O O O O Hf O O O Hf Hf O O Hf Hf O O O U O O O P U O P U O O O O O O O O P O O U P O O O O O O O", "tags": "011100101001001010101011100101000010110010110100011001110010010011011101122211221122222221111111222122221222111221111121211112221121122121222111111111111111111111111111111111", "positions_angstrom": [[5.513, 0.102, 5.77], [9.756, 0.662, 10.119], [0.074, 6.4, 12.387], [6.329, 7.095, 10.41], [1.048, 9.253, 6.534], [4.401, 6.578, 8.658], [4.318, 3.547, 9.863], [0.268, 1.223, 5.729], [5.75, 1.028, 12.756], [9.171, 1.807, 7.715], [7.974, 6.078, 5.601], [4.517, 2.056, 12.461], [6.774, 4.021, 6.579], [9.333, 6.546, 8.342], [8.211, 0.24, 12.222], [2.059, 8.61, 8.847], [9.746, 8.799, 11.406], [5.366, 3.629, 8.661], [9.413, 6.639, 9.957], [2.837, 3.448, 9.221], [5.128, 7.689, 9.543], [8.251, 4.642, 6.379], [2.817, 5.642, 12.757], [8.052, 6.898, 12.249], [6.595, 9.779, 16.288], [6.03, 10.327, 8.784], [4.247, 4.987, 6.616], [6.392, 0.078, 10.336], [10.263, 1.562, 8.868], [2.544, 8.78, 10.369], [8.074, 7.434, 7.788], [4.642, 2.486, 6.362], [9.298, 1.867, 6.095], [9.106, 3.44, 5.657], [0.4, 0.463, 12.507], [2.879, 0.58, 6.269], [6.645, 10.429, 11.946], [1.571, 6.133, 11.81], [4.71, 0.629, 8.243], [7.489, 8.835, 5.674], [3.151, 1.26, 12.913], [4.408, 0.924, 6.653], [1.899, 7.599, 11.232], [1.859, 0.957, 11.949], [7.22, 0.104, 7.731], [4.33, 5.117, 12.409], [5.75, 8.758, 8.547], [9.016, 5.047, 7.769], [2.831, 7.26, 6.713], [1.632, 2.422, 11.311], [2.266, 10.272, 10.906], [1.318, 0.357, 6.649], [1.547, 7.996, 7.44], [1.489, 3.504, 10.126], [6.074, 1.408, 17.89], [1.373, 5.007, 10.667], [7.268, 7.373, 6.354], [4.265, 6.544, 7.036], [6.302, 8.88, 12.45], [5.257, 3.793, 7.048], [1.049, 0.831, 8.186], [6.519, 7.301, 11.992], [5.643, 7.14, 6.394], [7.098, 10.354, 6.119], [4.559, 2.286, 10.851], [4.131, 8.505, 10.511], [0.276, 7.023, 7.722], [9.661, 10.414, 11.573], [5.409, 6.331, 12.707], [0.186, 3.064, 9.31], [8.124, 0.929, 5.457], [9.455, 7.193, 11.495], [2.298, 1.83, 21.541], [0.497, 1.781, 25.112], [0.498, 7.036, 25.111], [5.75, 2.934, 25.534], [4.395, 8.3, 15.309], [5.701, 2.914, 19.349], [9.252, 8.186, 25.535], [9.249, 9.621, 24.007], [0.477, 0.86, 21.402], [5.853, 9.863, 21.865], [2.243, 8.184, 25.537], [7.497, 7.037, 25.116], [7.497, 0.532, 23.526], [3.997, 0.532, 23.524], [2.248, 4.37, 24.014], [5.748, 8.185, 25.543], [9.248, 5.743, 25.484], [7.819, 7.385, 20.278], [9.17, 9.786, 17.918], [0.16, 7.706, 20.821], [5.844, 8.474, 20.238], [2.055, 8.676, 20.228], [7.488, 0.705, 21.37], [4.487, 3.179, 17.501], [7.501, 3.258, 23.719], [3.998, 5.783, 23.529], [0.501, 5.775, 23.531], [7.808, 7.722, 14.942], [0.499, 3.249, 23.722], [3.997, 7.034, 25.115], [5.745, 0.494, 25.481], [2.247, 9.619, 24.005], [3.832, 1.735, 19.575], [0.498, 8.499, 23.712], [2.25, 5.742, 25.485], [5.749, 4.374, 24.01], [0.578, 10.048, 19.821], [4.017, 0.649, 21.335], [5.707, 4.61, 22.012], [5.747, 9.622, 24.011], [9.252, 4.372, 24.013], [7.316, 5.789, 21.45], [5.707, 7.101, 21.722], [9.336, 4.89, 21.679], [2.427, 3.11, 19.896], [5.753, 1.836, 21.162], [2.246, 2.931, 25.542], [9.146, 2.009, 21.758], [3.998, 3.257, 23.725], [0.416, 2.462, 19.992], [2.236, 4.534, 21.737], [4.109, 5.704, 21.38], [4.144, 4.243, 19.936], [9.247, 0.491, 25.479], [3.999, 8.505, 23.726], [0.497, 0.525, 23.527], [6.411, 2.944, 15.391], [9.193, 9.898, 21.667], [7.497, 5.784, 23.531], [4.574, 3.61, 13.111], [9.268, 8.79, 19.768], [9.248, 2.933, 25.539], [5.746, 5.743, 25.483], [5.733, 5.606, 15.041], [7.498, 1.788, 25.108], [0.732, 5.958, 21.493], [7.497, 8.506, 23.724], [2.246, 0.489, 25.478], [3.997, 1.784, 25.11], [9.081, 3.277, 20.19], [2.502, 7.048, 21.371], [2.14, 9.873, 21.901], [7.828, 1.839, 19.62], [5.031, 4.227, 16.07], [2.715, 4.355, 15.745], [5.219, 8.373, 18.072], [1.841, 3.353, 17.911], [0.018, 5.88, 18.275], [6.131, 7.948, 15.469], [0.733, 5.28, 19.507], [7.835, 5.378, 17.321], [7.682, 0.458, 17.56], [8.488, 0.835, 15.52], [8.725, 2.541, 17.273], [8.856, 3.204, 13.589], [0.777, 5.442, 17.001], [6.726, 4.399, 17.745], [8.465, 4.993, 15.997], [7.251, 4.26, 20.159], [2.725, 7.769, 18.446], [1.512, 3.98, 16.566], [4.283, 6.18, 17.185], [9.112, 5.087, 18.394], [8.723, 2.823, 15.346], [4.161, 7.261, 18.22], [4.436, 4.856, 10.817], [4.643, 6.746, 19.629], [7.34, 9.846, 19.727], [3.981, 9.464, 20.194], [10.221, 7.338, 18.305], [7.384, 6.793, 17.429], [0.485, 3.255, 15.751]]}, "structure_after_r2SCAN": {"cell_angstrom": [10.5, 10.5, 31.0], "elements": "O O O O O O Si O O O O Si O Si O O O O O O Si Si O O O Si O O Si Si O O Si O O O Si Si O O O Si O Si O Si O O O O O Si Si Si O O Si Si O Si O Si O Si O O O Si O O O Si O Hf Hf O O Hf O Hf Hf O O Hf O O Hf O O O O O Hf Hf Hf O O O O O O Hf O Hf O O O Hf O Hf O Hf Hf Hf O O Hf O O O O O O Hf O O O O O O O O Hf O O O Hf Hf O O Hf Hf O O O U O O O P U O P U O O O O O O O O P O O U P O O O O O O O", "tags": "011100101001001010101011100101000010110010110100011001110010010011011101122211221122222221111111222122221222111221111121211112221121122121222111111111111111111111111111111111", "positions_angstrom": [[5.513, 0.102, 5.77], [9.737, 0.662, 10.112], [0.074, 6.399, 12.381], [6.263, 7.048, 10.484], [1.048, 9.253, 6.534], [4.401, 6.578, 8.658], [4.321, 3.545, 9.873], [0.268, 1.223, 5.729], [5.712, 0.971, 12.737], [9.171, 1.807, 7.715], [7.974, 6.078, 5.601], [4.488, 2.0, 12.428], [6.774, 4.021, 6.579], [9.333, 6.546, 8.342], [8.196, 0.174, 12.226], [2.059, 8.61, 8.847], [9.756, 8.783, 11.36], [5.366, 3.629, 8.661], [9.397, 6.611, 9.959], [2.837, 3.448, 9.221], [5.128, 7.688, 9.556], [8.251, 4.642, 6.379], [2.805, 5.621, 12.77], [8.06, 6.915, 12.272], [5.678, 9.114, 16.699], [6.03, 10.327, 8.784], [4.247, 4.987, 6.616], [6.402, 0.061, 10.334], [10.263, 1.562, 8.868], [2.542, 8.773, 10.365], [8.074, 7.434, 7.788], [4.642, 2.486, 6.362], [9.298, 1.867, 6.095], [9.106, 3.44, 5.657], [0.375, 0.446, 12.493], [2.879, 0.58, 6.269], [6.626, 10.387, 11.942], [1.573, 6.123, 11.81], [4.71, 0.629, 8.243], [7.489, 8.835, 5.674], [3.122, 1.206, 12.895], [4.408, 0.924, 6.653], [1.921, 7.58, 11.23], [1.83, 0.936, 11.929], [7.22, 0.104, 7.731], [4.318, 5.055, 12.472], [5.75, 8.758, 8.547], [9.016, 5.047, 7.769], [2.831, 7.26, 6.713], [1.621, 2.41, 11.307], [2.226, 10.262, 10.88], [1.318, 0.357, 6.649], [1.547, 7.996, 7.44], [1.49, 3.497, 10.124], [4.982, 0.864, 18.219], [1.371, 4.997, 10.671], [7.268, 7.373, 6.354], [4.265, 6.544, 7.036], [6.241, 8.853, 12.45], [5.257, 3.793, 7.048], [1.049, 0.831, 8.186], [6.51, 7.272, 12.063], [5.643, 7.14, 6.394], [7.098, 10.354, 6.119], [4.544, 2.246, 10.82], [4.13, 8.53, 10.504], [0.276, 7.023, 7.722], [9.645, 10.392, 11.554], [5.42, 6.274, 12.849], [0.185, 3.062, 9.309], [8.124, 0.929, 5.457], [9.453, 7.185, 11.487], [1.246, 1.254, 21.893], [-0.563, 1.196, 25.456], [-0.562, 6.45, 25.454], [4.69, 2.349, 25.877], [3.631, 7.836, 15.452], [4.636, 2.326, 19.682], [8.191, 7.6, 25.879], [8.188, 9.036, 24.35], [-0.582, 0.285, 21.75], [4.8, 9.289, 22.214], [1.183, 7.598, 25.88], [6.437, 6.452, 25.459], [6.437, -0.054, 23.869], [2.937, -0.054, 23.867], [1.188, 3.785, 24.357], [4.688, 7.6, 25.886], [8.188, 5.158, 25.828], [6.755, 6.804, 20.602], [8.162, 9.329, 18.325], [-0.929, 7.138, 21.22], [4.785, 7.896, 20.572], [0.986, 8.096, 20.589], [6.422, 0.128, 21.704], [3.48, 2.807, 17.829], [6.441, 2.672, 24.063], [2.938, 5.198, 23.872], [-0.559, 5.189, 23.874], [7.027, 7.306, 14.926], [-0.561, 2.663, 24.065], [2.937, 6.448, 25.458], [4.685, -0.092, 25.824], [1.187, 9.033, 24.349], [2.77, 1.156, 19.899], [-0.562, 7.913, 24.056], [1.19, 5.156, 25.829], [4.689, 3.789, 24.353], [-0.476, 9.474, 20.193], [2.954, 0.075, 21.68], [4.657, 4.023, 22.349], [4.687, 9.037, 24.355], [8.191, 3.787, 24.356], [6.254, 5.2, 21.771], [4.643, 6.509, 22.053], [8.259, 4.296, 22.04], [1.375, 2.525, 20.246], [4.685, 1.257, 21.49], [1.186, 2.345, 25.885], [8.078, 1.439, 22.096], [2.938, 2.671, 24.068], [-0.64, 1.87, 20.337], [1.162, 3.956, 22.078], [3.052, 5.126, 21.709], [3.085, 3.644, 20.308], [8.187, -0.094, 25.823], [2.939, 7.92, 24.07], [-0.563, -0.061, 23.871], [5.329, 2.569, 15.721], [8.128, 9.33, 22.022], [6.437, 5.199, 23.875], [4.515, 3.526, 13.077], [8.206, 8.243, 20.115], [8.188, 2.348, 25.882], [4.686, 5.158, 25.827], [4.563, 5.207, 15.202], [6.438, 1.202, 25.452], [-0.347, 5.382, 21.838], [6.437, 7.92, 24.068], [1.186, -0.097, 25.821], [2.937, 1.198, 25.453], [8.03, 2.698, 20.525], [1.43, 6.453, 21.699], [1.073, 9.298, 22.262], [6.764, 1.265, 19.963], [3.944, 3.86, 16.373], [1.625, 3.846, 16.072], [4.135, 7.894, 18.5], [0.814, 2.875, 18.278], [-1.068, 5.399, 18.613], [5.351, 7.457, 15.453], [-0.475, 4.701, 19.864], [6.78, 5.058, 17.513], [6.638, -0.062, 17.869], [7.355, 0.378, 15.884], [7.583, 2.102, 17.648], [7.806, 2.758, 13.975], [-0.25, 4.96, 17.378], [5.636, 4.169, 17.987], [7.401, 4.608, 16.206], [6.199, 3.693, 20.441], [1.657, 7.238, 18.812], [0.447, 3.489, 16.937], [3.194, 5.751, 17.461], [7.985, 4.731, 18.617], [7.634, 2.395, 15.718], [3.102, 6.766, 18.564], [4.452, 4.837, 10.863], [3.579, 6.144, 19.942], [6.284, 9.272, 20.071], [2.905, 8.887, 20.594], [9.255, 6.877, 18.684], [6.414, 6.509, 17.52], [-0.622, 2.758, 16.188]]}, "run_times": ["melt and quench of 2 cells with the learned potential PET-MAD, 64 runs (174 atoms): 2,369 to 5,615 s each on 4 vCPUs (AMD EPYC, Intel Xeon).", "r²SCAN relaxation, 128 runs (174 atoms): 483 to 8,116 s each on 16 vCPUs (AMD EPYC, Intel Xeon).", "HSE06 single point, 4 runs (174 atoms): 619 to 844 s each on 16 vCPUs (AMD EPYC)."]}